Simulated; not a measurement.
{"formula": "BaAuZn", "space_group": "Immm", "property": "Mössbauer parameters", "of": {"nucleus": "197Au"}, "method": {"name": "r²SCAN", "program": "dft", "known_error": "Those of linear gold(I) were 11 to 38% too small, and those of square-planar gold(III) up to 1.9 mm/s off, most of all where the measured one is near zero."}, "notes": ["Spin–orbit coupling is left out, which can move the gradients at and beside Au. In our tests it moved some heavy elements' by next to nothing, and Bi's in Bi₂Se₃ by over half.", "The line was fitted to shifts from −1.47 to +2.45 mm/s, so one outside that range may be further off."], "structure": {"cell": {"a": 4.581, "b": 8.203, "c": 8.937}, "sites": [["Ba", "4i", 0, 0, 0.259], ["Au", "4g", 0, 0.3179, 0], ["Zn", "4h", 0, 0.3403, 0.5]], "relaxed_in": "r²SCAN", "starting_structure": "a calculated one from the Alexandria database"}, "values": {"sites": {"Au": {"isomer_shift_mm_per_s": null, "quadrupole_splitting_mm_per_s": 2.8, "Vzz_1e21_V_per_m2": 25.9, "asymmetry": 0.34, "Vzz_axis": "along c"}}}, "ground_state": {"method": "r²SCAN", "program": "dft", "energy_above_hull_meV_per_atom": 21, "magnetic_order": "none"}, "notes_on_the_results": {"notes": ["The parameters are for atoms at rest. Velocities are for the γ ray of 77.3 keV. The splitting has the sign of eQVzz, for the ground level's tabulated quadrupole moment Q of +547 mb (Stone, IAEA, INDC(NDS)-0833, 2021).", "At Au the isomer shift comes out as +5.87 mm/s.", "By Löwdin's projections in the DFT code, Au's d orbitals hold 9.74 electrons, and dxy + dx²−y² − (dxz + dyz)/2 − dz² is −0.01, with z along the axis of Vzz. These counts move charge from anions to cations, so they compare only between sites with like neighbours, and to about 0.03 electron. A positive imbalance makes Vzz more positive, but uneven p orbitals, which aren't counted, often outweigh it.", "The isomer shift is against a source in Pt, from the density at the nucleus by a straight line that is fitted to the measured shifts of 12 sites. It misses those by nearly a fifth of their range, so the shift isn't given as a value.", "The remaining notes are on the crystal's structure and ground state.", "Another structure of this formula, one from OQMD in space group P6_3/mmc, lies 20 meV per atom below the crystal."]}, "run_times": {"this_property": ["r²SCAN single point with electric field gradients (6 atoms, 2,560 k-points): 2.5 min on 4 vCPUs (Intel Xeon).", "r²SCAN single point with electric field gradients on a coarser k-mesh as a check (6 atoms, 1,152 k-points): 18 s on 4 vCPUs (Intel Xeon).", "r²SCAN single point (6 atoms, 540 k-points): 38 s on 4 vCPUs (Intel Xeon).", "Together these used 14 vCPU-minutes."]}}